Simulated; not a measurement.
{"material": "amorphous SiO₂/largely crystalline HfO₂ with an oxide layer of 50% Ga and 50% Ta", "family": "dipole layers between amorphous silica and largely crystalline hafnia", "design": {"dopant": "Ta", "codopant": "Ga", "share": 50}, "added_cations_1e14_per_cm2": {"Ga": 3.63, "Ta": 3.63}, "method": "Learned potentials made this structure. NEP89 quenched the two films, and PET-MAD relaxed them, and then, with every mass set to 25 u, melted the middle of the stack at 5000 K, held it at 3200 K for 4.5 ps, cooled it to 1400 K in 9 ps and then to 100 K, and relaxed it. r²SCAN at 500 eV (PAW, Γ point, dipole correction) then relaxed it for up to 12 steps, towards 0.12 eV/Å. Atoms tagged 0 stayed where the potentials put them, and those tagged 2 moved as one body. The undoped stacks' and crystalline oxides' values were calculated beforehand in the DFT code, with the same PAW files. A threshold shift is the vacuum step of a blank, which is the same stack with a layer of HfO₂, less this stack's.", "check_against_measurements": "This method missed its check: for six elements, differences between mean shifts were 0.32 V off, where 0.25 was allowed and predicting no change gives 0.44. That supports a large change's direction, and not its size. The other quantities are unchecked. No measured shift was compared for Ga.", "limits": "There is no silicon channel, gate metal or fixed charge, and the layer was put at the interface by hand. The potentials have no explicit long-range electrostatics. PET-MAD's energies favour large dipoles more than r²SCAN's do, so it probably exaggerates differences between layers. The slab's free faces can set its gap. The melt's height is fixed by an assumed volume for each oxide, which the added thickness mostly repeats.", "note": "This is one small glass. Its step scatters from glass to glass by 0.6 to 1.2 V, depending on the layer, so only the mean of many is a prediction. A state's shares are as the DFT code divides it among the atoms, and another division would give other shares.", "zero_of_the_shifts": "The blank only adds HfO₂ to HfO₂, which should shift nothing, yet its vacuum step lies 0.26 ± 0.05 V from that of the stack with no layer, for an unknown cause. So the zero of these shifts is unsure by about that much, and those from the blank were mostly more negative than the measured ones.", "threshold_shift_of_all_cells_V": {"mean": 0.022, "standard_error": 0.058, "cells": 127, "mean_from_the_stack_with_no_layer": 0.29}, "r2SCAN": {"vacuum_step_hafnia_less_silica_eV": -0.807, "slab_gap_eV": 3.78, "highest_filled_state_shares": {"O": 0.96, "Si": 0.0, "Hf": 0.04, "Ta": 0.0, "Ga": 0.0}, "lowest_empty_state_shares": {"O": 0.36, "Si": 0.0, "Hf": 0.15, "Ta": 0.47, "Ga": 0.02}, "threshold_shift_V": -1.054, "largest_force_left_eV_per_angstrom": 0.079, "dopants": {"Ga": {"effective_coordination_number": 3.94, "oxygen_bond_angstrom": 1.85, "share_of_its_oxygens_on_Si": 0.44, "share_of_its_oxygens_on_Hf": 0.56}, "Ta": {"effective_coordination_number": 4.81, "oxygen_bond_angstrom": 1.922, "share_of_its_oxygens_on_Si": 0.22, "share_of_its_oxygens_on_Hf": 0.61}}, "Si_O_Si_bridges": 42, "oxygens_on_one_Si": 12, "O_O_bonds": 0}, "structure_from_the_learned_potentials": {"cell_angstrom": [10.5, 10.5, 29.0], "elements": "O O O O Si O Si O O O O O Si O O Si Si Si O Si Si O O O Si O Si O O Si O O O Si O O O O O Si Si O O Si O O O O O Si Si O O O O O O Si Si O Si O O O Si Si O O Si O O Si O Hf Hf O O O O O O O O O O O O Hf O O Hf Hf O O O Hf Hf O O Hf O Hf Hf O Hf Hf Hf Hf O O Hf O Hf O O O O O O O O O O Hf O O O O Hf Hf Hf Hf O O O O Hf O Hf O O Hf O O O Ta Ga Ga O O O O O O O O O O Ga O Ta Ta Ga O O O O Ta", "tags": "010011110010000101000110111100010010000011101100100010111111000110101101212112222211122112221222111211121121112222121111211121222112122222212111111111111111111111111111", "positions_angstrom": [[7.958, 3.794, 7.541], [6.179, 8.964, 10.06], [5.118, 6.359, 5.241], [9.864, 5.05, 5.99], [2.87, 9.753, 9.445], [0.737, 2.886, 9.586], [3.696, 4.748, 10.71], [4.825, 9.546, 12.342], [9.252, 0.925, 7.692], [0.346, 1.408, 5.56], [4.95, 5.73, 10.238], [6.62, 9.999, 7.555], [1.799, 3.466, 8.504], [5.679, 4.941, 7.33], [5.818, 0.955, 5.382], [9.93, 6.951, 12.062], [1.825, 1.175, 6.237], [3.289, 9.123, 12.408], [1.164, 7.209, 6.448], [4.845, 2.131, 5.933], [5.746, 4.946, 5.697], [6.551, 3.777, 9.648], [5.694, 1.116, 11.177], [1.703, 10.051, 6.243], [0.928, 1.43, 10.31], [2.063, 5.724, 14.471], [1.83, 0.143, 14.71], [4.356, 3.592, 11.663], [5.318, 7.782, 7.571], [0.31, 5.913, 7.022], [3.46, 8.271, 5.896], [3.085, 4.032, 9.375], [8.858, 8.914, 8.722], [5.643, 9.071, 8.504], [2.79, 8.963, 10.863], [2.117, 8.838, 8.321], [7.311, 4.863, 5.232], [4.976, 3.59, 5.181], [1.847, 2.175, 7.525], [2.095, 8.552, 6.723], [8.963, 7.342, 9.195], [8.888, 7.908, 12.796], [7.727, 0.709, 9.666], [9.296, 1.217, 6.063], [1.321, 1.645, 15.144], [3.302, 7.681, 13.154], [4.357, 10.012, 8.822], [9.771, 6.56, 8.047], [7.549, 6.45, 9.515], [6.4, 3.652, 8.014], [5.002, 7.804, 5.971], [8.697, 2.614, 5.487], [9.888, 7.288, 10.495], [8.28, 0.032, 5.514], [10.271, 0.323, 9.991], [7.346, 9.897, 12.276], [2.689, 5.523, 11.726], [9.006, 0.037, 9.012], [6.022, 10.02, 11.366], [0.894, 7.22, 12.629], [6.719, 10.214, 5.918], [3.318, 1.574, 5.659], [5.481, 2.404, 7.443], [0.935, 1.78, 11.872], [8.501, 9.409, 13.286], [8.514, 4.124, 6.045], [2.288, 0.729, 9.752], [6.064, 8.851, 5.293], [6.548, 5.424, 10.302], [2.388, 10.201, 13.261], [1.253, 4.799, 7.754], [2.25, 6.45, 13.024], [6.285, 2.369, 21.996], [3.917, 9.181, 19.726], [7.75, 2.367, 23.388], [2.493, 9.83, 18.432], [4.486, 6.281, 18.02], [1.032, 5.869, 21.999], [1.033, 9.374, 21.995], [1.035, 2.372, 22.005], [9.008, 9.382, 21.798], [3.796, 7.623, 23.754], [0.828, 4.011, 16.332], [7.325, 5.896, 18.957], [7.94, 5.436, 14.436], [6.602, 4.115, 23.818], [3.76, 9.384, 21.799], [3.153, 2.196, 16.368], [10.166, 4.274, 20.154], [3.795, 4.121, 23.765], [5.172, 7.618, 22.289], [7.755, 5.866, 23.387], [5.101, 7.542, 20.114], [1.358, 7.622, 23.807], [9.011, 2.37, 21.806], [5.166, 0.62, 22.288], [9.132, 5.903, 19.697], [0.861, 8.015, 17.419], [4.821, 5.251, 14.222], [10.416, 0.622, 22.29], [8.476, 3.767, 16.341], [9.496, 8.892, 16.265], [0.726, 9.007, 19.323], [6.608, 7.617, 23.814], [6.21, 7.345, 18.216], [1.1, 6.143, 16.324], [7.755, 9.371, 23.384], [9.252, 0.936, 18.657], [2.455, 7.757, 19.929], [9.588, 9.534, 18.2], [2.505, 5.869, 23.384], [6.282, 9.369, 21.999], [2.503, 2.371, 23.393], [9.042, 4.121, 23.761], [9.864, 6.9, 15.576], [1.351, 0.619, 23.817], [10.071, 2.608, 18.031], [3.064, 7.37, 16.122], [2.353, 4.102, 20.082], [4.854, 4.177, 20.043], [9.042, 0.619, 23.763], [10.183, 7.527, 20.152], [1.995, 5.66, 18.126], [3.384, 5.88, 19.701], [6.599, 0.62, 23.813], [4.649, 0.662, 20.076], [3.793, 0.622, 23.761], [1.354, 4.123, 23.819], [10.42, 7.622, 22.286], [0.932, 3.989, 18.588], [8.279, 5.836, 16.374], [10.419, 4.119, 22.293], [6.161, 6.283, 16.328], [9.009, 5.872, 21.802], [9.047, 7.623, 23.755], [3.762, 5.867, 21.802], [2.504, 9.374, 23.383], [3.76, 2.374, 21.807], [5.167, 4.116, 22.293], [0.89, 9.482, 15.374], [6.284, 5.865, 22.002], [3.74, 2.616, 19.677], [7.985, 7.768, 17.216], [7.37, 1.053, 18.958], [9.623, 5.366, 12.261], [9.898, 2.65, 15.984], [9.822, 1.687, 12.638], [5.761, 0.61, 18.435], [9.338, 0.87, 16.442], [9.526, 2.967, 14.024], [6.698, 3.081, 13.595], [0.139, 0.383, 20.055], [5.382, 9.302, 18.193], [8.514, 2.69, 11.693], [2.261, 2.435, 18.199], [3.701, 4.214, 16.453], [4.017, 2.388, 14.504], [3.1, 0.058, 15.831], [2.344, 9.018, 16.717], [6.975, 5.098, 11.803], [4.948, 3.551, 13.453], [8.268, 4.308, 13.051], [7.151, 2.046, 10.688], [9.692, 10.495, 13.189], [4.675, 1.879, 17.711], [9.896, 5.579, 17.83], [8.16, 9.254, 14.855], [4.304, 5.878, 16.01]]}, "structure_after_r2SCAN": {"cell_angstrom": [10.5, 10.5, 29.0], "elements": "O O O O Si O Si O O O O O Si O O Si Si Si O Si Si O O O Si O Si O O Si O O O Si O O O O O Si Si O O Si O O O O O Si Si O O O O O O Si Si O Si O O O Si Si O O Si O O Si O Hf Hf O O O O O O O O O O O O Hf O O Hf Hf O O O Hf Hf O O Hf O Hf Hf O Hf Hf Hf Hf O O Hf O Hf O O O O O O O O O O Hf O O O O Hf Hf Hf Hf O O O O Hf O Hf O O Hf O O O Ta Ga Ga O O O O O O O O O O Ga O Ta Ta Ga O O O O Ta", "tags": "010011110010000101000110111100010010000011101100100010111111000110101101212112222211122112221222111211121121112222121111211121222112122222212111111111111111111111111111", "positions_angstrom": [[7.958, 3.794, 7.541], [6.175, 8.916, 10.052], [5.118, 6.359, 5.241], [9.864, 5.05, 5.99], [2.89, 9.708, 9.454], [0.787, 2.869, 9.622], [3.748, 4.632, 10.67], [4.871, 9.388, 12.358], [9.252, 0.925, 7.692], [0.346, 1.408, 5.56], [5.0, 5.648, 10.28], [6.62, 9.999, 7.555], [1.799, 3.466, 8.504], [5.679, 4.941, 7.33], [5.818, 0.955, 5.382], [9.997, 6.802, 12.037], [1.825, 1.175, 6.237], [3.349, 8.909, 12.375], [1.164, 7.209, 6.448], [4.845, 2.131, 5.933], [5.746, 4.946, 5.697], [6.586, 3.735, 9.641], [5.765, 1.02, 11.32], [1.703, 10.051, 6.243], [0.965, 1.396, 10.314], [2.081, 5.482, 14.379], [1.859, -0.231, 14.701], [4.366, 3.412, 11.553], [5.318, 7.782, 7.571], [0.31, 5.913, 7.022], [3.46, 8.271, 5.896], [3.138, 3.998, 9.296], [8.858, 8.914, 8.722], [5.643, 9.071, 8.504], [2.862, 8.843, 10.822], [2.117, 8.838, 8.321], [7.311, 4.863, 5.232], [4.976, 3.59, 5.181], [1.847, 2.175, 7.525], [2.095, 8.552, 6.723], [8.964, 7.333, 9.2], [8.939, 7.691, 12.829], [7.694, 0.642, 9.655], [9.296, 1.217, 6.063], [1.39, 1.273, 15.144], [3.396, 7.446, 13.08], [4.357, 10.012, 8.822], [9.771, 6.56, 8.047], [7.558, 6.431, 9.511], [6.4, 3.652, 8.014], [5.002, 7.804, 5.971], [8.697, 2.614, 5.487], [9.896, 7.24, 10.493], [8.28, 0.032, 5.514], [10.27, 0.329, 9.983], [7.405, 9.695, 12.272], [2.686, 5.351, 11.654], [9.006, 0.029, 9.008], [6.067, 9.903, 11.408], [0.97, 7.097, 12.576], [6.719, 10.214, 5.918], [3.318, 1.574, 5.659], [5.481, 2.404, 7.443], [1.017, 1.659, 11.886], [8.551, 9.199, 13.289], [8.514, 4.124, 6.045], [2.305, 0.676, 9.755], [6.064, 8.851, 5.293], [6.605, 5.366, 10.315], [2.403, 9.929, 13.225], [1.253, 4.799, 7.754], [2.29, 6.256, 12.969], [6.358, 1.852, 21.926], [4.008, 8.696, 19.666], [7.823, 1.85, 23.319], [2.583, 9.39, 18.407], [4.594, 5.772, 17.954], [1.105, 5.353, 21.929], [1.105, 8.857, 21.926], [1.108, 1.856, 21.936], [9.081, 8.866, 21.728], [3.869, 7.106, 23.685], [0.857, 3.653, 16.254], [7.456, 5.414, 18.749], [8.043, 5.083, 14.439], [6.675, 3.598, 23.748], [3.832, 8.867, 21.729], [3.31, 1.768, 16.292], [10.268, 3.79, 20.082], [3.867, 3.604, 23.696], [5.245, 7.101, 22.219], [7.828, 5.35, 23.318], [5.192, 7.04, 20.038], [1.43, 7.105, 23.738], [9.083, 1.854, 21.736], [5.239, 0.103, 22.218], [9.209, 5.397, 19.644], [0.977, 7.586, 17.371], [4.843, 4.787, 14.135], [10.489, 0.106, 22.221], [8.522, 3.357, 16.335], [9.535, 8.497, 16.209], [0.802, 8.529, 19.282], [6.68, 7.101, 23.744], [6.278, 6.888, 18.139], [1.166, 5.752, 16.276], [7.828, 8.854, 23.315], [9.361, 0.504, 18.605], [2.551, 7.271, 19.864], [9.706, 9.108, 18.138], [2.577, 5.353, 23.315], [6.355, 8.852, 21.929], [2.576, 1.854, 23.323], [9.115, 3.605, 23.692], [9.922, 6.513, 15.562], [1.423, 0.103, 23.747], [10.181, 2.178, 17.967], [3.203, 6.975, 16.09], [2.453, 3.626, 20.008], [4.958, 3.658, 19.97], [9.114, 0.102, 23.693], [10.261, 7.027, 20.079], [2.099, 5.224, 18.059], [3.473, 5.402, 19.624], [6.672, 0.103, 23.744], [4.755, 0.168, 20.019], [3.865, 0.106, 23.692], [1.427, 3.607, 23.75], [10.492, 7.106, 22.216], [1.043, 3.553, 18.511], [8.36, 5.419, 16.394], [10.491, 3.602, 22.224], [6.239, 5.891, 16.231], [9.082, 5.356, 21.732], [9.119, 7.107, 23.685], [3.835, 5.35, 21.732], [2.576, 8.857, 23.313], [3.832, 1.858, 21.737], [5.24, 3.599, 22.223], [0.943, 9.078, 15.33], [6.356, 5.349, 21.933], [3.83, 2.131, 19.606], [8.028, 7.396, 17.148], [7.478, 0.559, 18.914], [9.746, 5.206, 12.219], [9.961, 2.268, 15.939], [9.898, 1.461, 12.614], [5.864, 0.137, 18.391], [9.42, 0.476, 16.401], [9.592, 2.717, 13.99], [6.809, 2.839, 13.377], [0.226, -0.091, 20.01], [5.468, 8.834, 18.135], [8.672, 2.524, 11.595], [2.373, 2.011, 18.085], [3.755, 3.794, 16.351], [4.179, 1.942, 14.426], [3.159, -0.365, 15.784], [2.438, 8.602, 16.674], [7.112, 5.0, 11.775], [5.015, 3.13, 13.311], [8.394, 4.1, 12.969], [7.186, 1.963, 10.722], [9.755, 10.271, 13.165], [4.786, 1.411, 17.66], [10.007, 5.181, 17.795], [8.201, 9.028, 14.849], [4.394, 5.461, 15.939]]}, "run_times": ["melt and quench of 2 cells with the learned potential PET-MAD, 64 runs (168 atoms): 1,980 to 5,431 s each on 4 vCPUs (AMD EPYC, Intel Xeon).", "r²SCAN relaxation, 128 runs (168 atoms): 87 to 1,129 s each on 16 vCPUs (AMD EPYC, Intel Xeon).", "HSE06 single point, 4 runs (168 atoms): 411 to 964 s each on 16 vCPUs (AMD EPYC, Intel Xeon)."]}